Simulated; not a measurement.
{"subject": "A step of wet etching: the Ti–N bond of Ti(OOH)(OH)₂–NHTi(OH)₃, attacked in water by HO₂⁻, keeping its O–O bond, with 3 further water molecules", "context": "The cluster is a free molecule that stands for one site of titanium nitride in peroxide, with no lattice to hold it. A metal starts with at most four neighbours here, fewer than it has in many solids, and so may react far more easily than its film. Its levels include its uptake of water, which is taken to be fast, so they aren't like for like with a nonmetal's. It can take up only the case's own few waters, which it shares with any second metal, so it may still have too few. The etchant is met in the SC-1 clean. Clusters and etchants are crossed systematically, so this needn't be a workable etch, and one step's rate isn't a film's etch rate.", "cluster_smiles": "O[O][Ti:1]([OH])([OH])[NH:2][Ti]([OH])([OH])[OH]", "etchant_smiles": "[O-:3]O", "numbered_atoms": "1 is the centre, 2 leaves it, and 3 or an atom like it attacks. Protons on N, O, S and halogens are free to move, so the names are of the starting forms.", "total_charge": -1, "method": {"search": "A learned potential (OrbMol-v2), with a correction for the solvent that we fitted to DFT, searched at random for the complexes, intermediates and saddles, with protons passing directly or by way of the other molecules. It kept only paths on which the named etchant breaks the named bond, though a water may bind the centre too, and which leave the cluster's other bonds whole. So an attack by another of the molecules, on another bond or on a capping group may be faster. It also left out structures with a further bridge to a metal, which can be much lower. Most of that search ran on a quicker network that we taught to copy the potential, which then refined the lowest. A second search tried more of the waters on each metal, and other ways of sharing them and their protons, at the minima and saddles of the likelier paths, and a third did so again at those that then seemed to decide the barrier. DFT converged those that seemed clearly lower, and ωB97M-V chose among them. B3LYP-D4 binds each of a metal's ligands about 10 kJ/mol more weakly than ωB97M-V. That, and its liking for H₃O⁺, were then allowed for in choosing those forms, the paths and the side wells. All structures are closed shells, so no path by way of radicals, or of the solid's own electrons and holes, was searched.", "structures_and_vibrations": "B3LYP-D4 in PySCF, in a C-PCM continuum of water with SMD's radii (but at least 2 Å for metals), then converged the lowest candidates, followed each saddle downhill to both its ends by relaxations in short steps, and gave the vibrations, by differences of its forces. Its basis is def2-SVP on H to F, and def2-TZVP on heavier atoms without the main groups' f functions, with diffuse functions on N, chalcogens and halogens. Every structure, vibration and energy here is from DFT or beyond. ", "energies": "Final energies are single points by PySCF, in the def2-TZVPD basis with density fitting, in SMD's continuum of water at 25 °C, with SMD18's radii for Br and I and at least 2 Å for each metal. Elements past Kr have def2's scalar-relativistic core potentials, and there is no other relativity, no spin–orbit coupling and no counterpoise correction. The second continuum is C-PCM, with 1.2 times the van der Waals radii (1.32 Å for H, and at least 2.4 Å for metals) and no surface tensions. The values in a vacuum are on the same structures. There most ions with two or more negative charges don't bind their last electrons, which only the basis holds in. CCSD(T) is a composite estimate of its basis limit in a vacuum, with ωB97M-V's solvation energy added: Hartree–Fock in quadruple zeta, MP2's correlation extrapolated from triple and quadruple zeta (both by PySCF), and Psi4's DLPNO-CCSD(T) less its local MP2 in triple zeta, with its normal cut-offs, but for a tight one on pairs and looser ones on triples. The bases are jun-cc-pV(n+d)Z for H, B to F and Al to Cl, cc-pwCVnZ for the d block, and aug-cc-pwCVnZ less its highest diffuse shell for the heavier p block, with core potentials from Cu on. The d block's outer cores and the heavier p block's d shells are correlated, and other cores are frozen. On 14 small reactions of ours, the local approximation was 0.014 eV (0.6% of their mean size) from canonical CCSD(T) on average, and at most 0.04 eV (3%), and bound every complex a little too weakly.", "charges_and_bond_orders": "Charges, Wiberg's bond orders (both in intrinsic atomic orbitals) and frontier levels are ωB97M-V's in SMD. Atoms are numbered by their lines in that point's own structure, and angles are in degrees.", "free_energies": "A free energy adds to each method's energy the zero-point and thermal terms of a rigid rotor and harmonic oscillator, with Grimme's free-rotor entropy for soft modes, at 1 mol/L. Each state is the lowest arrangement that was found for it, with no symmetry number or entropy of conformers, so values are for one bond. Changes of conformer and of hydrogen bonds, the moves of protons away from an intermediate's centre or within the reactants' and products' complexes, and a metal's uptake of water are all taken to be fast.", "barriers_and_rates": "The barrier is the largest rise in free energy along the path, from the separate reactants, their complex, or any intermediate that is reached before that rise's top. B3LYP-D4, with estimated thermal terms, judges which minima off the path are so reached. But where such a minimum seemed deep enough to raise the barrier, and its way in lay within about 30 kJ/mol of that top, ωB97M-V at 25 °C settles it for all methods. Every method's barrier is along the path that is lowest by ωB97M-V, which needn't be its own lowest. Rates are Eyring's, with no tunnelling or recrossing. The continuum is that of pure water at 25 °C at every temperature, which is a rough stand-in for a hot or concentrated bath, and its own entropy is counted in the energy. Bringing molecules together costs a gas's entropy here, so a barrier from the separate reactants probably grows too fast with temperature, by roughly 15 kJ/mol in 100 K, and these rates give no reliable activation energy."}, "known_errors": "These calculations missed their check against measurements, in every method. On 31 measured rates of molecules in water, ωB97M-V's barriers are 13 kJ/mol (17%) off on average, which is over a hundredfold in rate. It orders 49 of 53 clearly different pairs of molecules' rates rightly, but its differences are about as far off as the measured ones are large. Against 19 etch rates of Si, Ge and their compounds, each taken as one site's barrier, it's 27 kJ/mol (30%) off, and orders only 16 of 21 clear pairs rightly, so it doesn't predict selectivities. Its 22 activation energies are 30 kJ/mol (51%) too low on average. No molecule tested an oxidation, fluoride's attack on Si, or any bond of Si or Ge but Si–O, and nothing tested HfO₂, ZrO₂, a low-k film or any III–V compound but AlN. For metals, ωB97M-V's barriers are 15 kJ/mol (29%) too low on average for eight exchanges on dissolved Al and Ga. Against nine etch rates of metals' oxides they are 44 (54%) too low, and order only 8 of 14 clear pairs rightly. In our own tests, three new searches in place of the one, with an earlier and less thorough way of following them up, moved 102 barriers by 4 kJ/mol (6%) on average, 13 of them by over 10, and by at most 26. Converging and vibrating the structures again in a triple-zeta basis on every atom moved 21 smaller cases' barriers by 1.2 kJ/mol (1.4%) on average, and by at most 4. The forces leave out the grid's response. Adding it, on a finer grid, moved 34 structures' free energies by 0.3 kJ/mol on average (0.4% of a typical barrier), and by at most 3.", "separate_reactants": {"about": "The zero of every level is the cluster alone at 1 mol/L, and the etchant together with its waters at 1 mol/L, each in the continuum. The cluster's form has NH₂(Ti)(Ti) and O(Ti) in place of the named form's NH(Ti)(Ti) and OH(Ti), since none was found that is clearly lower by ωB97M-V. Its metal has taken up no more water there, so the other levels include any that it then binds. The etchant's waters are arranged as in a further search, for forms with fewer hydrogen bonds, whose softer vibrations lower the free energy. ", "cluster": {"centre": "Ti3", "centre's_charge": 1.51, "centre's_neighbours": [{"atoms": "Ti3–N6", "group": "NH₂(Ti), which leaves", "length_ang": 2.068, "bond_order": 0.58, "charge": -0.94, "hydrogen_bonds_accepted": 0}, {"atoms": "Ti3–O1", "group": "OH(O)", "length_ang": 2.08, "bond_order": 0.37, "charge": -0.38, "hydrogen_bonds_accepted": 0, "angle_from_the_leaving_atom": 87}, {"atoms": "Ti3–O2", "group": "O(O)", "length_ang": 1.869, "bond_order": 0.8, "charge": -0.42, "hydrogen_bonds_accepted": 0, "angle_from_the_leaving_atom": 120}, {"atoms": "Ti3–O4", "group": "OH", "length_ang": 1.803, "bond_order": 1.06, "charge": -0.74, "hydrogen_bonds_accepted": 0, "angle_from_the_leaving_atom": 98}, {"atoms": "Ti3–O5", "group": "OH", "length_ang": 1.798, "bond_order": 1.06, "charge": -0.75, "hydrogen_bonds_accepted": 0, "angle_from_the_leaving_atom": 110}], "highest_filled_eV": -10.706, "lowest_empty_eV": 0.516}, "etchant_with_its_waters": {"molecules": "HO₂⁻ + 3 H₂O", "highest_filled_eV": -8.871, "imaginary_modes_counted_as_real_per_cm": ["54i"]}}, "mechanism": "binding first: the metal takes a new group, beside its waters or in place of one, and the bond breaks afterwards", "lowest_path_found": [{"point": "the reactants' complex", "molecules": "Ti₂H₆NO₇⁻ + H₂O₂ + 3 H₂O", "free_energy_at_25_C_kJ_per_mol": {"ωB97M-V": -33.6, "PBE0-D3(BJ)": -39.0, "r²SCAN-D4": -37.2, "LC-ωPBE-D3(BJ)": -31.6, "ωB97M-V in C-PCM": -45.4}, "energy_without_thermal_terms_by_ωB97M-V_kJ_per_mol": -132.4, "centre": "Ti3", "centre's_charge": 1.37, "centre's_neighbours": [{"atoms": "Ti3–N6", "group": "NH₂(Ti), which leaves", "length_ang": 2.109, "bond_order": 0.48, "charge": -0.96, "hydrogen_bonds_accepted": 0}, {"atoms": "Ti3–O1", "group": "OH(O)", "length_ang": 2.106, "bond_order": 0.32, "charge": -0.4, "hydrogen_bonds_accepted": 0, "angle_from_the_leaving_atom": 88}, {"atoms": "Ti3–O2", "group": "O(O)", "length_ang": 1.953, "bond_order": 0.58, "charge": -0.49, "hydrogen_bonds_accepted": 1, "angle_from_the_leaving_atom": 127}, {"atoms": "Ti3–O4", "group": "OH", "length_ang": 1.891, "bond_order": 0.76, "charge": -0.81, "hydrogen_bonds_accepted": 1, "angle_from_the_leaving_atom": 103}, {"atoms": "Ti3–O5", "group": "O", "length_ang": 1.659, "bond_order": 1.84, "charge": -0.76, "hydrogen_bonds_accepted": 0, "angle_from_the_leaving_atom": 105}]}, {"point": "held point 1", "what": "No lower saddle was found for this part, in which Ti3–O11 forms. In its place this is the structure relaxed with Ti3–O11 held apart, from which DFT falls to the bonded side when it's let go.", "force_left_on_that_bond_eV_per_ang": 0.09, "free_energy_at_25_C_kJ_per_mol": {"ωB97M-V": -20.9, "PBE0-D3(BJ)": -17.9, "r²SCAN-D4": -16.3, "LC-ωPBE-D3(BJ)": -16.6, "ωB97M-V in C-PCM": -24.7}, "energy_without_thermal_terms_by_ωB97M-V_kJ_per_mol": -114.6, "centre": "Ti3", "centre's_charge": 1.38, "centre's_neighbours": [{"atoms": "Ti3–N6", "group": "NH₂(Ti), which leaves", "length_ang": 2.099, "bond_order": 0.49, "charge": -0.96, "hydrogen_bonds_accepted": 0}, {"atoms": "Ti3–O1", "group": "OH(O)", "length_ang": 2.16, "bond_order": 0.27, "charge": -0.4, "hydrogen_bonds_accepted": 0, "angle_from_the_leaving_atom": 99}, {"atoms": "Ti3–O2", "group": "O(O)", "length_ang": 1.961, "bond_order": 0.55, "charge": -0.49, "hydrogen_bonds_accepted": 1, "angle_from_the_leaving_atom": 126}, {"atoms": "Ti3–O4", "group": "OH", "length_ang": 1.862, "bond_order": 0.87, "charge": -0.85, "hydrogen_bonds_accepted": 0, "angle_from_the_leaving_atom": 101}, {"atoms": "Ti3–O5", "group": "O", "length_ang": 1.666, "bond_order": 1.78, "charge": -0.75, "hydrogen_bonds_accepted": 1, "angle_from_the_leaving_atom": 107}, {"atoms": "Ti3–O11", "group": "OH(O)", "length_ang": 3.637, "bond_order": 0, "charge": -0.45, "hydrogen_bonds_accepted": 0, "angle_from_the_leaving_atom": 70}]}, {"point": "intermediate 1", "what": "an intermediate with the bond whole, and a new group other than water on the metal", "molecules": "Ti₂H₁₂NO₁₁⁻ + H₂O", "free_energy_at_25_C_kJ_per_mol": {"ωB97M-V": -30.9, "PBE0-D3(BJ)": -9.7, "r²SCAN-D4": -18.4, "LC-ωPBE-D3(BJ)": -23.3, "ωB97M-V in C-PCM": -42.5}, "energy_without_thermal_terms_by_ωB97M-V_kJ_per_mol": -129.6, "centre": "Ti3", "centre's_charge": 1.35, "centre's_neighbours": [{"atoms": "Ti3–N6", "group": "NH₂(Ti), which leaves", "length_ang": 2.126, "bond_order": 0.5, "charge": -0.94, "hydrogen_bonds_accepted": 0}, {"atoms": "Ti3–O2", "group": "O(O)", "length_ang": 1.977, "bond_order": 0.58, "charge": -0.5, "hydrogen_bonds_accepted": 1, "angle_from_the_leaving_atom": 93}, {"atoms": "Ti3–O4", "group": "OH", "length_ang": 1.937, "bond_order": 0.67, "charge": -0.86, "hydrogen_bonds_accepted": 1, "angle_from_the_leaving_atom": 94}, {"atoms": "Ti3–O5", "group": "O", "length_ang": 1.657, "bond_order": 1.87, "charge": -0.73, "hydrogen_bonds_accepted": 0, "angle_from_the_leaving_atom": 100}, {"atoms": "Ti3–O12", "group": "OH(O)", "length_ang": 2.675, "bond_order": 0.09, "charge": -0.45, "hydrogen_bonds_accepted": 0, "angle_from_the_leaving_atom": 85}, {"atoms": "Ti3–O13", "group": "OH₂", "length_ang": 2.27, "bond_order": 0.23, "charge": -0.72, "hydrogen_bonds_accepted": 0, "angle_from_the_leaving_atom": 162}]}, {"point": "saddle 1", "what": "Between the two ends of its descents, H22 moves from O11 to O9.", "unstable_mode_per_cm": "128i", "that_mode_mostly_changes": ["O9–H22", "O11–H22"], "free_energy_at_25_C_kJ_per_mol": {"ωB97M-V": -20.2, "PBE0-D3(BJ)": -11.0, "r²SCAN-D4": -17.4, "LC-ωPBE-D3(BJ)": -18.0, "ωB97M-V in C-PCM": -31.2}, "energy_without_thermal_terms_by_ωB97M-V_kJ_per_mol": -111.4, "centre": "Ti3", "centre's_charge": 1.38, "centre's_neighbours": [{"atoms": "Ti3–N6", "group": "NH₂(Ti), which leaves", "length_ang": 2.158, "bond_order": 0.45, "charge": -0.95, "hydrogen_bonds_accepted": 0}, {"atoms": "Ti3–O2", "group": "O(O)", "length_ang": 1.946, "bond_order": 0.63, "charge": -0.5, "hydrogen_bonds_accepted": 1, "angle_from_the_leaving_atom": 90}, {"atoms": "Ti3–O4", "group": "OH", "length_ang": 1.931, "bond_order": 0.69, "charge": -0.86, "hydrogen_bonds_accepted": 1, "angle_from_the_leaving_atom": 143}, {"atoms": "Ti3–O5", "group": "O", "length_ang": 1.661, "bond_order": 1.83, "charge": -0.76, "hydrogen_bonds_accepted": 0, "angle_from_the_leaving_atom": 104}, {"atoms": "Ti3–O11", "group": "OH(O)", "length_ang": 2.181, "bond_order": 0.3, "charge": -0.44, "hydrogen_bonds_accepted": 0, "angle_from_the_leaving_atom": 74}], "other_changing_bonds": [{"atoms": "O9–H22", "length_ang": 1.322, "bond_order": 0.32}, {"atoms": "O11–H22", "length_ang": 1.116, "bond_order": 0.52}]}, {"point": "intermediate 2", "what": "an intermediate with the bond whole, and a new group other than water on the metal", "molecules": "Ti₂H₈NO₉⁻ + 3 H₂O", "free_energy_at_25_C_kJ_per_mol": {"ωB97M-V": -57.0, "PBE0-D3(BJ)": -53.6, "r²SCAN-D4": -63.9, "LC-ωPBE-D3(BJ)": -52.4, "ωB97M-V in C-PCM": -65.3}, "energy_without_thermal_terms_by_ωB97M-V_kJ_per_mol": -162.0, "note": "It's the same molecule as intermediate 3, but for its conformer and any protons away from the centre, with a side-on ligand's further bond counted otherwise. So no saddle need be crossed between them.", "centre": "Ti3", "centre's_charge": 1.31, "centre's_neighbours": [{"atoms": "Ti3–N6", "group": "NH₂(Ti), which leaves", "length_ang": 2.114, "bond_order": 0.49, "charge": -0.96, "hydrogen_bonds_accepted": 0}, {"atoms": "Ti3–O1", "group": "OH(O)", "length_ang": 2.137, "bond_order": 0.32, "charge": -0.41, "hydrogen_bonds_accepted": 0, "angle_from_the_leaving_atom": 83}, {"atoms": "Ti3–O2", "group": "O(O)", "length_ang": 1.946, "bond_order": 0.6, "charge": -0.53, "hydrogen_bonds_accepted": 0, "angle_from_the_leaving_atom": 113}, {"atoms": "Ti3–O4", "group": "O", "length_ang": 1.67, "bond_order": 1.8, "charge": -0.79, "hydrogen_bonds_accepted": 0, "angle_from_the_leaving_atom": 113}, {"atoms": "Ti3–O11", "group": "OH(O)", "length_ang": 2.098, "bond_order": 0.34, "charge": -0.4, "hydrogen_bonds_accepted": 0, "angle_from_the_leaving_atom": 120}, {"atoms": "Ti3–O12", "group": "O(O)", "length_ang": 1.984, "bond_order": 0.53, "charge": -0.5, "hydrogen_bonds_accepted": 1, "angle_from_the_leaving_atom": 85}]}, {"point": "intermediate 3", "what": "an intermediate with the bond whole, and a new group other than water on the metal", "molecules": "Ti₂H₁₂NO₁₁⁻ + H₂O", "free_energy_at_25_C_kJ_per_mol": {"ωB97M-V": -53.5, "PBE0-D3(BJ)": -36.3, "r²SCAN-D4": -52.2, "LC-ωPBE-D3(BJ)": -40.1, "ωB97M-V in C-PCM": -68.1}, "energy_without_thermal_terms_by_ωB97M-V_kJ_per_mol": -149.9, "centre": "Ti3", "centre's_charge": 1.45, "centre's_neighbours": [{"atoms": "Ti3–N6", "group": "NH₂(Ti), which leaves", "length_ang": 2.068, "bond_order": 0.56, "charge": -0.96, "hydrogen_bonds_accepted": 0}, {"atoms": "Ti3–O2", "group": "OH(O)", "length_ang": 2.282, "bond_order": 0.24, "charge": -0.4, "hydrogen_bonds_accepted": 0, "angle_from_the_leaving_atom": 78}, {"atoms": "Ti3–O4", "group": "OH", "length_ang": 1.948, "bond_order": 0.61, "charge": -0.84, "hydrogen_bonds_accepted": 2, "angle_from_the_leaving_atom": 114}, {"atoms": "Ti3–O5", "group": "OH", "length_ang": 1.875, "bond_order": 0.82, "charge": -0.8, "hydrogen_bonds_accepted": 1, "angle_from_the_leaving_atom": 95}, {"atoms": "Ti3–O11", "group": "O(O)", "length_ang": 1.878, "bond_order": 0.79, "charge": -0.48, "hydrogen_bonds_accepted": 0, "angle_from_the_leaving_atom": 138}, {"atoms": "Ti3–O12", "group": "O(O)", "length_ang": 1.879, "bond_order": 0.79, "charge": -0.48, "hydrogen_bonds_accepted": 0, "angle_from_the_leaving_atom": 94}]}, {"point": "saddle 2", "what": "Between the two ends of its descents, H21 moves from O2 to O9.", "unstable_mode_per_cm": "688i", "that_mode_mostly_changes": ["O2–H21", "O9–H21"], "free_energy_at_25_C_kJ_per_mol": {"ωB97M-V": -53.4, "PBE0-D3(BJ)": -40.6, "r²SCAN-D4": -62.1, "LC-ωPBE-D3(BJ)": -40.5, "ωB97M-V in C-PCM": -72.3}, "energy_without_thermal_terms_by_ωB97M-V_kJ_per_mol": -142.1, "centre": "Ti3", "centre's_charge": 1.45, "centre's_neighbours": [{"atoms": "Ti3–N6", "group": "NH₂(Ti), which leaves", "length_ang": 2.096, "bond_order": 0.52, "charge": -0.96, "hydrogen_bonds_accepted": 0}, {"atoms": "Ti3–O2", "group": "O(O)", "length_ang": 2.141, "bond_order": 0.36, "charge": -0.46, "hydrogen_bonds_accepted": 1, "angle_from_the_leaving_atom": 79}, {"atoms": "Ti3–O4", "group": "OH", "length_ang": 1.952, "bond_order": 0.61, "charge": -0.85, "hydrogen_bonds_accepted": 2, "angle_from_the_leaving_atom": 116}, {"atoms": "Ti3–O5", "group": "OH", "length_ang": 1.904, "bond_order": 0.75, "charge": -0.82, "hydrogen_bonds_accepted": 1, "angle_from_the_leaving_atom": 92}, {"atoms": "Ti3–O11", "group": "O(O)", "length_ang": 1.877, "bond_order": 0.8, "charge": -0.48, "hydrogen_bonds_accepted": 0, "angle_from_the_leaving_atom": 139}, {"atoms": "Ti3–O12", "group": "O(O)", "length_ang": 1.883, "bond_order": 0.78, "charge": -0.48, "hydrogen_bonds_accepted": 0, "angle_from_the_leaving_atom": 94}], "other_changing_bonds": [{"atoms": "O2–H21", "length_ang": 1.217, "bond_order": 0.4}, {"atoms": "O9–H21", "length_ang": 1.194, "bond_order": 0.43}]}, {"point": "intermediate 4", "what": "an intermediate with the bond whole, and a new group other than water on the metal", "molecules": "Ti₂H₈NO₉⁻ + 3 H₂O", "free_energy_at_25_C_kJ_per_mol": {"ωB97M-V": -93.7, "PBE0-D3(BJ)": -91.5, "r²SCAN-D4": -104.0, "LC-ωPBE-D3(BJ)": -88.3, "ωB97M-V in C-PCM": -111.2}, "energy_without_thermal_terms_by_ωB97M-V_kJ_per_mol": -193.2, "centre": "Ti3", "centre's_charge": 1.43, "centre's_neighbours": [{"atoms": "Ti3–N6", "group": "NH₂(Ti), which leaves", "length_ang": 2.069, "bond_order": 0.58, "charge": -0.95, "hydrogen_bonds_accepted": 0}, {"atoms": "Ti3–O1", "group": "OH(O)", "length_ang": 2.145, "bond_order": 0.32, "charge": -0.41, "hydrogen_bonds_accepted": 0, "angle_from_the_leaving_atom": 83}, {"atoms": "Ti3–O2", "group": "O(O)", "length_ang": 1.896, "bond_order": 0.71, "charge": -0.44, "hydrogen_bonds_accepted": 1, "angle_from_the_leaving_atom": 108}, {"atoms": "Ti3–O4", "group": "OH", "length_ang": 1.826, "bond_order": 0.98, "charge": -0.79, "hydrogen_bonds_accepted": 0, "angle_from_the_leaving_atom": 111}, {"atoms": "Ti3–O11", "group": "O(O)", "length_ang": 1.914, "bond_order": 0.67, "charge": -0.47, "hydrogen_bonds_accepted": 1, "angle_from_the_leaving_atom": 123}, {"atoms": "Ti3–O12", "group": "O(O)", "length_ang": 1.92, "bond_order": 0.67, "charge": -0.48, "hydrogen_bonds_accepted": 1, "angle_from_the_leaving_atom": 84}]}, {"point": "saddle 3", "what": "Between the two ends of its descents, Ti3–N6 breaks.", "unstable_mode_per_cm": "71i", "that_mode_mostly_changes": ["Ti3–N6"], "free_energy_at_25_C_kJ_per_mol": {"ωB97M-V": -58.0, "PBE0-D3(BJ)": -46.6, "r²SCAN-D4": -66.3, "LC-ωPBE-D3(BJ)": -41.0, "ωB97M-V in C-PCM": -77.8}, "energy_without_thermal_terms_by_ωB97M-V_kJ_per_mol": -146.0, "centre": "Ti3", "centre's_charge": 1.42, "centre's_neighbours": [{"atoms": "Ti3–N6", "group": "NH₂(Ti), which leaves", "length_ang": 3.13, "bond_order": 0.06, "charge": -0.92, "hydrogen_bonds_accepted": 0}, {"atoms": "Ti3–O1", "group": "OH(O)", "length_ang": 2.288, "bond_order": 0.21, "charge": -0.43, "hydrogen_bonds_accepted": 0, "angle_from_the_leaving_atom": 91}, {"atoms": "Ti3–O2", "group": "O(O)", "length_ang": 1.913, "bond_order": 0.68, "charge": -0.49, "hydrogen_bonds_accepted": 0, "angle_from_the_leaving_atom": 75}, {"atoms": "Ti3–O4", "group": "OH", "length_ang": 1.891, "bond_order": 0.77, "charge": -0.85, "hydrogen_bonds_accepted": 1, "angle_from_the_leaving_atom": 76}, {"atoms": "Ti3–O5", "group": "OH", "length_ang": 1.849, "bond_order": 0.92, "charge": -0.82, "hydrogen_bonds_accepted": 0, "angle_from_the_leaving_atom": 180}, {"atoms": "Ti3–O11", "group": "O(O)", "length_ang": 1.899, "bond_order": 0.71, "charge": -0.51, "hydrogen_bonds_accepted": 0, "angle_from_the_leaving_atom": 74}, {"atoms": "Ti3–O12", "group": "O(O)", "length_ang": 1.938, "bond_order": 0.62, "charge": -0.48, "hydrogen_bonds_accepted": 1, "angle_from_the_leaving_atom": 78}]}, {"point": "the products' complex", "molecules": "TiH₃O₆⁻ + TiH₉NO₅ + H₂O", "free_energy_at_25_C_kJ_per_mol": {"ωB97M-V": -143.0, "PBE0-D3(BJ)": -128.7, "r²SCAN-D4": -150.8, "LC-ωPBE-D3(BJ)": -132.1, "ωB97M-V in C-PCM": -155.9}, "energy_without_thermal_terms_by_ωB97M-V_kJ_per_mol": -243.6, "centre": "Ti3", "centre's_charge": 1.44, "centre's_neighbours": [{"atoms": "Ti3–N6", "group": "NH₃(Ti), which leaves", "length_ang": 6.007, "bond_order": 0, "charge": -0.79, "hydrogen_bonds_accepted": 0}, {"atoms": "Ti3–O1", "group": "OH(O)", "length_ang": 2.229, "bond_order": 0.25, "charge": -0.43, "hydrogen_bonds_accepted": 0}, {"atoms": "Ti3–O2", "group": "O(O)", "length_ang": 1.916, "bond_order": 0.67, "charge": -0.45, "hydrogen_bonds_accepted": 1}, {"atoms": "Ti3–O4", "group": "OH", "length_ang": 1.857, "bond_order": 0.88, "charge": -0.84, "hydrogen_bonds_accepted": 0}, {"atoms": "Ti3–O5", "group": "OH", "length_ang": 1.902, "bond_order": 0.71, "charge": -0.85, "hydrogen_bonds_accepted": 1}, {"atoms": "Ti3–O11", "group": "O(O)", "length_ang": 1.893, "bond_order": 0.75, "charge": -0.5, "hydrogen_bonds_accepted": 0}, {"atoms": "Ti3–O12", "group": "O(O)", "length_ang": 1.908, "bond_order": 0.67, "charge": -0.49, "hydrogen_bonds_accepted": 1}]}], "barrier": {"at_25_C_kJ_per_mol": {"ωB97M-V": 35.7, "PBE0-D3(BJ)": 44.9, "r²SCAN-D4": 37.7, "LC-ωPBE-D3(BJ)": 47.3, "ωB97M-V in C-PCM": 33.4}, "range_over_the_methods_kJ_per_mol": 13.9, "that_range_as_percent_of_ωB97M-V's_barrier": 39, "by_ωB97M-V_it_runs": "from intermediate 4 to saddle 3", "its_parts_by_ωB97M-V_kJ_per_mol": {"energy_in_a_vacuum": 84.3, "the_continuum": -37.1, "zero_point_energy": -9.5, "thermal_enthalpy": 2.2, "minus_T_times_entropy": -4.2}, "the_same_rise_by_the_structures'_B3LYP-D4_kJ_per_mol": 43.7}, "rates": [{"celsius": 25, "barrier_by_ωB97M-V_kJ_per_mol": 35.7, "log10_of_the_rate_per_second_with_1_mol_per_L_of_etchant": {"ωB97M-V": 6.5, "PBE0-D3(BJ)": 4.9, "r²SCAN-D4": 6.2, "LC-ωPBE-D3(BJ)": 4.5, "ωB97M-V in C-PCM": 6.9}}, {"celsius": 80, "barrier_by_ωB97M-V_kJ_per_mol": 34.9, "log10_of_the_rate_per_second_with_1_mol_per_L_of_etchant": {"ωB97M-V": 7.7, "PBE0-D3(BJ)": 6.3, "r²SCAN-D4": 7.4, "LC-ωPBE-D3(BJ)": 6.0, "ωB97M-V in C-PCM": 8.0}}], "another_path": {"mechanism": "binding first: the metal takes a new group, beside its waters or in place of one, and the bond breaks afterwards", "points": ["the reactants' complex", {"point": "saddle 4", "what": "Between the two ends of its descents, Ti3–O11 forms, Ti3–O13 breaks and H22 moves from O11 to O9.", "unstable_mode_per_cm": "87i", "that_mode_mostly_changes": ["Ti3–O13"], "free_energy_at_25_C_kJ_per_mol": {"ωB97M-V": 3.2, "PBE0-D3(BJ)": 20.0, "r²SCAN-D4": 10.5, "LC-ωPBE-D3(BJ)": 7.9, "ωB97M-V in C-PCM": -7.4}, "energy_without_thermal_terms_by_ωB97M-V_kJ_per_mol": -95.0, "centre": "Ti3", "centre's_charge": 1.34, "centre's_neighbours": [{"atoms": "Ti3–N6", "group": "NH₂(Ti), which leaves", "length_ang": 2.178, "bond_order": 0.43, "charge": -0.95, "hydrogen_bonds_accepted": 0}, {"atoms": "Ti3–O2", "group": "O(O)", "length_ang": 1.932, "bond_order": 0.68, "charge": -0.47, "hydrogen_bonds_accepted": 1, "angle_from_the_leaving_atom": 91}, {"atoms": "Ti3–O4", "group": "OH", "length_ang": 1.934, "bond_order": 0.69, "charge": -0.87, "hydrogen_bonds_accepted": 1, "angle_from_the_leaving_atom": 151}, {"atoms": "Ti3–O5", "group": "O", "length_ang": 1.666, "bond_order": 1.83, "charge": -0.76, "hydrogen_bonds_accepted": 0, "angle_from_the_leaving_atom": 98}, {"atoms": "Ti3–O11", "group": "O(O)", "length_ang": 2.261, "bond_order": 0.25, "charge": -0.54, "hydrogen_bonds_accepted": 2, "angle_from_the_leaving_atom": 73}, {"atoms": "Ti3–O13", "group": "OH₂", "length_ang": 2.791, "bond_order": 0.09, "charge": -0.81, "hydrogen_bonds_accepted": 0, "angle_from_the_leaving_atom": 81}], "other_changing_bonds": [{"atoms": "O9–H22", "length_ang": 1.059, "bond_order": 0.59}, {"atoms": "O11–H22", "length_ang": 1.423, "bond_order": 0.24}]}, "intermediate 2", "intermediate 3", "saddle 2", "intermediate 4", "saddle 3", "the products' complex"], "barrier_at_25_C_kJ_per_mol": {"ωB97M-V": 36.7, "PBE0-D3(BJ)": 59.0, "r²SCAN-D4": 47.7, "LC-ωPBE-D3(BJ)": 47.3, "ωB97M-V in C-PCM": 38.1}}, "net_reaction": {"about": "That bond's reaction with the neutral reagent, between separate molecules in the continuum with no explicit water, each at 1 mol/L but for water, which is pure. The form of O[O][Ti]([OH])([OH])[NH][Ti]([OH])([OH])[OH] that is used has NH₂(Ti)(Ti) and O(Ti) in place of the named form's NH(Ti)(Ti) and OH(Ti), since none was found that is clearly lower by ωB97M-V. The form of [NH2][Ti]([OH])([OH])[OH] that is used has NH₃(Ti) and O(Ti) in place of the named form's NH₂(Ti) and OH(Ti), since none was found that is clearly lower by ωB97M-V. Against eight measured equilibria, ωB97M-V's net reactions are 28 kJ/mol (109%) too favourable for the four in which HF replaces a borate's OH, and 6 (47%) off on average for the rest.", "smiles": "OO + O[O][Ti]([OH])([OH])[NH][Ti]([OH])([OH])[OH] >> O[O][Ti]([OH])([OH])[O]O + [NH2][Ti]([OH])([OH])[OH]", "free_energy_at_25_C_kJ_per_mol": {"ωB97M-V": -57.4, "PBE0-D3(BJ)": -47.6, "r²SCAN-D4": -60.6, "LC-ωPBE-D3(BJ)": -50.3, "CCSD(T)": -68.7, "ωB97M-V in C-PCM": -57.0}, "energy_without_thermal_terms_by_ωB97M-V_kJ_per_mol": -58.7}, "other_saddles_or_held_points": {"about": "These are the structures' own B3LYP-D4 energies, with no thermal terms, above the reactants' complex. None is on the paths above.", "list": [{"between": ["intermediate 4", "intermediate 2"], "is_a_saddle": true, "energy_kJ_per_mol": 10.2, "changing_bonds_ang": ["O–H 1.23", "O–H 1.20"]}, {"between": ["the products' complex", "intermediate 2"], "is_a_saddle": true, "energy_kJ_per_mol": 37.1, "changing_bonds_ang": ["Ti–N 2.95"]}]}, "starts_in_the_search": 30337, "series": ["Ti(OH)₂–NHTi(OH)₃, with OH or OOH on the centre, in which what changes is the number of OOH groups on the centre", "Ti(OOH)(OH)₂–NHTi(OH)₃ with each etchant"], "structures_ang": {"the separate cluster": ["O 0.306 1.453 1.541", "O -0.389 2.413 0.696", "Ti 0.699 1.477 -0.501", "O -0.212 1.579 -2.054", "O 2.331 2.186 -0.757", "N 0.823 -0.584 -0.375", "Ti -0.826 -1.591 0.425", "O -0.344 -3.295 0.944", "O -1.180 -0.556 1.719", "O -2.134 -1.607 -0.872", "H -0.382 0.675 1.721", "H -1.145 1.363 -2.215", "H 2.814 2.800 -0.179", "H 1.059 -0.968 -1.298", "H -0.162 -3.550 1.862", "H 1.618 -0.811 0.239", "H -2.877 -0.984 -0.896"], "the reactants' complex": ["O 2.879 -0.038 0.877", "O 3.047 0.197 -0.555", "Ti 1.842 -1.334 -0.419", "O 0.588 -1.037 -1.802", "O 2.710 -2.709 -0.751", "N 0.616 -1.860 1.214", "Ti -1.181 -0.888 1.536", "O -2.454 -1.736 0.535", "O -1.575 -1.027 3.345", "O -0.964 0.727 1.057", "O -0.876 1.877 -1.279", "O -1.177 0.840 -2.231", "O 1.400 1.935 1.551", "O 1.804 2.640 -1.167", "O -3.516 -0.451 -1.634", "H 2.299 0.756 1.205", "H 0.499 -1.680 -2.521", "H -0.974 1.421 -0.379", "H 1.181 -1.755 2.065", "H -2.880 -1.304 -0.249", "H -1.487 -0.281 3.958", "H -4.182 0.197 -1.358", "H -0.459 0.145 -2.075", "H 1.523 2.456 0.727", "H 0.410 -2.864 1.152", "H 0.869 2.376 -1.324", "H 2.276 1.785 -1.051", "H -2.716 0.083 -1.865", "H 0.498 1.530 1.440"], "held point 1": ["O 1.277 -1.104 -0.020", "O 2.332 -0.597 0.861", "Ti 1.944 0.930 -0.307", "O 2.888 2.235 0.628", "O 2.591 0.759 -1.833", "N 0.078 1.862 -0.540", "Ti -1.699 0.839 -0.358", "O -3.074 2.023 -0.740", "O -1.655 -0.520 -1.601", "O -1.744 0.305 1.250", "O 0.244 1.149 2.901", "O 0.998 -0.033 3.238", "O -1.473 -3.187 -0.925", "O -0.648 -2.088 1.458", "O 0.410 -0.102 -3.511", "H 0.547 -1.425 0.602", "H 3.618 2.728 0.224", "H -0.716 -3.609 -1.360", "H 0.058 2.620 0.153", "H -3.652 2.391 -0.055", "H -1.585 -1.485 -1.395", "H -0.500 0.806 2.330", "H 1.526 -0.212 2.417", "H -1.165 -2.995 -0.011", "H 0.077 2.325 -1.456", "H -1.166 -1.236 1.517", "H -0.388 -2.322 2.361", "H 1.181 0.184 -2.978", "H -0.304 -0.238 -2.850"], "intermediate 1": ["O 1.388 0.069 2.199", "O 0.977 0.601 0.915", "Ti 1.625 -0.381 -0.674", "O 1.710 -0.297 -2.607", "O 2.808 -1.420 -0.158", "N -0.039 -1.705 -0.672", "Ti -1.599 -1.284 0.685", "O -2.686 -2.520 0.482", "O -0.413 -1.808 2.154", "O -2.166 0.168 -0.483", "O -0.276 1.328 -2.889", "O -0.162 1.451 -1.453", "O 2.898 1.489 -0.860", "O -0.927 2.246 1.743", "O -2.357 0.068 2.215", "H 0.750 -0.709 2.293", "H 2.070 -1.040 -3.112", "H 0.455 0.658 -3.052", "H 0.310 -2.651 -0.501", "H -2.861 -0.036 -1.125", "H -0.071 -2.713 2.141", "H -2.132 -0.221 3.113", "H -0.999 0.981 -1.114", "H 2.583 2.219 -0.302", "H -0.434 -1.729 -1.616", "H -1.299 2.734 0.993", "H -0.185 1.699 1.353", "H -1.906 0.958 2.093", "H 2.938 1.844 -1.762"], "saddle 1": ["O 1.802 -2.089 -0.033", "O 1.353 -1.317 1.103", "Ti 1.855 0.563 1.137", "O 1.410 0.667 3.013", "O 3.497 0.719 0.934", "N 1.046 0.824 -0.846", "Ti -0.945 0.202 -1.098", "O -0.338 -1.573 -1.471", "O -1.284 1.644 0.270", "O -1.483 0.778 -2.563", "O 0.811 2.478 1.172", "O 0.581 3.035 2.481", "O -1.200 -1.802 1.889", "O -0.874 -1.214 -4.432", "O -2.588 -0.701 -0.045", "H 1.021 -1.985 -0.658", "H 2.108 0.481 3.658", "H -0.261 -1.651 1.595", "H 1.163 1.799 -1.138", "H -0.314 -1.788 -2.421", "H -1.979 1.516 0.931", "H -0.198 2.171 0.808", "H 0.836 2.239 3.033", "H -1.274 -1.340 2.739", "H 1.639 0.283 -1.482", "H -0.072 -0.944 -4.902", "H -1.114 -0.434 -3.880", "H -2.166 -1.156 0.752", "H -3.029 -1.404 -0.549"], "intermediate 2": ["O 3.121 0.996 0.297", "O 3.411 -0.399 -0.014", "Ti 2.084 0.104 -1.346", "O 2.766 0.885 -2.655", "O -1.358 -0.917 -0.283", "N 0.443 1.151 -0.521", "Ti -0.283 0.189 1.256", "O -1.587 1.009 1.893", "O 1.309 0.904 2.102", "O -0.009 -1.564 2.002", "O 1.909 -1.932 -1.820", "O 0.703 -1.141 -2.038", "O 1.303 -3.198 0.335", "O -3.127 0.617 -1.587", "O -3.244 2.507 0.369", "H -0.682 -1.223 -0.938", "H 2.099 -3.499 0.799", "H -2.010 -0.367 -0.804", "H 0.723 2.107 -0.284", "H 1.700 -2.466 -0.965", "H 1.245 1.741 2.584", "H -0.792 -2.071 2.265", "H -4.106 2.565 0.808", "H -2.731 1.017 -2.376", "H -0.309 1.239 -1.210", "H 0.837 -2.584 0.975", "H -3.229 1.363 -0.940", "H 2.478 0.966 1.103", "H -2.664 1.999 0.996"], "intermediate 3": ["O -2.495 1.567 -2.161", "O -2.042 1.637 -0.797", "Ti -1.941 -0.420 0.187", "O -1.609 -0.801 -1.694", "O -1.406 -2.125 0.756", "N -0.394 0.576 1.131", "Ti 1.359 1.426 0.030", "O 1.072 -0.394 -1.295", "O 0.374 2.385 -0.958", "O 1.783 2.524 1.508", "O -3.819 -0.430 0.217", "O -3.226 0.132 1.442", "O 1.232 -2.554 0.377", "O 2.420 -0.348 1.483", "O 3.107 1.445 -0.759", "H -2.242 0.620 -2.361", "H -1.816 -1.661 -2.089", "H -1.627 -2.384 1.665", "H -0.015 -0.030 1.863", "H 0.143 -0.523 -1.607", "H -1.080 2.006 -0.885", "H 1.328 3.373 1.607", "H -0.741 1.403 1.626", "H 1.470 -3.484 0.252", "H 1.279 -1.237 -0.829", "H 3.370 -0.345 1.289", "H 2.103 -1.234 1.190", "H 3.162 1.395 -1.724", "H 0.252 -2.519 0.536"], "saddle 2": ["O -2.532 1.581 -2.101", "O -2.010 1.582 -0.756", "Ti -1.950 -0.364 0.135", "O -1.629 -0.810 -1.738", "O -1.342 -2.083 0.684", "N -0.384 0.593 1.149", "Ti 1.344 1.452 0.089", "O 1.069 -0.383 -1.332", "O 0.257 2.380 -0.898", "O 1.808 2.592 1.482", "O -3.821 -0.485 0.211", "O -3.233 0.037 1.455", "O 1.263 -2.519 0.366", "O 2.387 -0.302 1.456", "O 3.026 1.486 -0.790", "H -2.288 0.653 -2.369", "H -1.841 -1.681 -2.105", "H -1.555 -2.315 1.602", "H -0.040 -0.036 1.878", "H 0.139 -0.515 -1.640", "H -0.887 2.039 -0.860", "H 1.332 3.423 1.632", "H -0.744 1.410 1.652", "H 1.501 -3.454 0.289", "H 1.283 -1.226 -0.871", "H 3.338 -0.287 1.268", "H 2.080 -1.194 1.164", "H 3.153 0.902 -1.552", "H 0.274 -2.472 0.502"], "intermediate 4": ["O 1.756 2.232 -0.117", "O 2.001 0.883 -0.610", "Ti 0.484 1.393 -1.626", "O 0.751 2.698 -2.876", "O -1.894 -0.622 0.000", "N -1.022 1.917 -0.309", "Ti -1.110 0.667 1.488", "O -2.414 1.188 2.367", "O 0.441 1.817 1.947", "O -0.382 -0.871 2.341", "O 0.531 -0.298 -2.522", "O -0.835 0.191 -2.335", "O -1.371 -3.228 0.113", "O 2.057 -1.290 1.194", "O 0.992 -2.584 -1.027", "H -1.566 -0.428 -0.921", "H -1.777 -1.608 0.122", "H -0.500 -3.088 -0.352", "H -0.897 2.880 0.017", "H -1.916 -3.731 -0.511", "H 0.948 1.540 2.724", "H 1.213 -1.203 1.702", "H 0.800 -1.787 -1.579", "H 1.563 3.226 -2.935", "H -1.940 1.885 -0.762", "H 2.103 -0.459 0.677", "H -0.721 -1.189 3.190", "H 1.274 2.078 0.824", "H 1.432 -2.211 -0.226"], "saddle 3": ["O -2.362 -1.823 1.072", "O -1.840 -2.207 -0.235", "Ti -2.094 -0.362 -0.668", "O -1.502 0.956 0.552", "O -3.928 -0.130 -0.732", "N 1.009 -0.759 -0.586", "Ti 1.869 0.953 -0.579", "O 1.004 1.124 -2.582", "O 0.743 2.411 -0.223", "O 3.459 1.111 -1.532", "O -1.591 -0.820 -2.441", "O -1.513 0.630 -2.229", "O -0.251 -2.093 2.620", "O 0.163 0.546 2.705", "O 2.516 0.775 1.147", "H -1.561 -1.926 1.680", "H -0.833 1.596 0.223", "H -4.475 -0.787 -1.191", "H 0.716 -1.243 -1.433", "H 1.348 0.517 -3.255", "H 0.610 3.116 -0.875", "H 0.006 0.953 -2.509", "H 1.050 -1.406 0.200", "H -0.477 -2.441 3.496", "H -0.027 -1.131 2.761", "H 1.027 0.669 2.254", "H -0.500 0.699 1.985", "H 4.295 0.983 -1.058", "H 3.140 0.089 1.432"], "the products' complex": ["O -2.334 1.154 -0.640", "O -2.157 -0.286 -0.738", "Ti -1.478 0.198 -2.463", "O -2.930 0.794 -3.456", "O -0.031 1.411 -2.235", "N 2.332 -0.890 2.052", "Ti 0.921 0.837 1.821", "O 1.467 0.376 -0.244", "O -0.575 -1.154 1.270", "O 0.224 0.427 3.542", "O -0.638 -0.822 -3.819", "O -1.079 -1.654 -2.691", "O 0.923 -2.224 -0.858", "O 2.032 2.034 2.115", "O -0.597 1.824 1.060", "H -1.605 1.443 0.054", "H -3.610 1.330 -3.018", "H 0.643 1.382 -2.932", "H 2.737 -0.903 2.990", "H -1.099 -1.432 2.035", "H -1.226 -0.852 0.588", "H 0.635 0.863 4.303", "H 0.916 0.857 -0.918", "H 1.383 -0.577 -0.511", "H 3.112 -0.872 1.391", "H 1.851 -1.783 1.922", "H 0.395 -2.191 -0.035", "H 0.255 -2.072 -1.570", "H -0.468 2.781 0.986"], "saddle 4": ["O 0.759 -2.605 -0.504", "O 0.441 -1.500 0.364", "Ti 1.646 0.006 0.476", "O 2.109 -0.093 2.351", "O 3.041 -0.443 -0.319", "N 0.641 0.972 -1.198", "Ti -1.242 0.149 -1.609", "O -0.481 -1.365 -2.458", "O -1.728 1.020 0.234", "O -1.908 1.104 -2.776", "O 0.382 1.667 1.343", "O 0.282 1.660 2.793", "O 2.814 2.532 0.687", "O -2.006 -2.083 1.288", "O -2.902 -1.066 -0.967", "H 0.352 -2.290 -1.362", "H 2.991 -0.382 2.621", "H 1.868 2.563 0.970", "H 0.560 1.984 -1.064", "H -0.429 -1.476 -3.417", "H -2.411 1.707 0.244", "H -0.891 1.358 0.787", "H 1.006 1.009 3.000", "H 2.826 2.947 -0.188", "H 1.231 0.855 -2.025", "H -1.062 -1.894 1.036", "H -2.060 -3.045 1.388", "H -2.680 -1.527 -0.100", "H -3.148 -1.764 -1.594"]}, "run_times": ["search by a learned potential (OrbMol-v2) plus a model of solvation, 3 runs (29 atoms): 596 to 894 s each on 32 vCPUs (AMD EPYC, Intel Xeon).", "convergence of saddles, with the descents to their ends, by B3LYP-D4 in C-PCM water, in PySCF, 20 runs (29 atoms): 226 to 2,053 s each on 16 vCPUs (AMD EPYC, Intel Xeon).", "relaxation of the lowest candidates by B3LYP-D4 in C-PCM water, in PySCF, 20 runs (29 atoms): 167 to 1,436 s each on 16 vCPUs (AMD EPYC, Intel Xeon).", "search by a learned potential (OrbMol-v2) plus a model of solvation, 10 runs (10 to 29 atoms): 38 to 2,422 s each on 16 vCPUs (AMD EPYC, Intel Xeon).", "vibrations by B3LYP-D4 in C-PCM water, in PySCF, 14 runs (29 atoms): 1,141 to 4,081 s each on 32 vCPUs (AMD EPYC, Intel Xeon).", "def2-TZVPD single points in PySCF, in four functionals in SMD water, and in ωB97M-V also in C-PCM and a vacuum, 27 runs (29 atoms): 1,046 to 1,856 s each on 8 vCPUs (AMD EPYC, Intel Xeon).", "relaxation of the lowest candidates by B3LYP-D4 in C-PCM water, in PySCF (17 atoms): 375 s on 8 vCPUs (AMD EPYC).", "vibrations by B3LYP-D4 in C-PCM water, in PySCF (17 atoms): 475 s on 16 vCPUs (AMD EPYC).", "relaxation of the lowest candidates by B3LYP-D4 in C-PCM water, in PySCF, 5 runs (4 to 12 atoms): 19 to 183 s each on 4 vCPUs (AMD EPYC).", "vibrations by B3LYP-D4 in C-PCM water, in PySCF, 5 runs (4 to 12 atoms): 13 to 274 s each on 4 vCPUs (AMD EPYC, Intel Xeon).", "search by a learned potential (OrbMol-v2) plus a model of solvation, with no result as it stopped with an error: 42 s on 16 vCPUs (Intel Xeon).", "def2-TZVPD single points in PySCF, in four functionals in SMD water, and in ωB97M-V also in C-PCM and a vacuum, 6 runs (4 to 17 atoms): 22 to 660 s each on 4 vCPUs (AMD EPYC, Intel Xeon).", "search by a learned potential (OrbMol-v2) plus a model of solvation, 2 runs (4 to 10 atoms): 60 to 238 s each on 4 vCPUs (AMD EPYC)."]}